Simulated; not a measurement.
{"formula": "CdZnSe2", "space_group": "Pmn2_1", "property": "Seebeck coefficient against doping and temperature", "of": {"carriers": "electrons"}, "method": {"name": "Boltzmann equation at a constant relaxation time, on r²SCAN's bands with spin–orbit coupling and without rVV10", "program": "The DFT code and BoltzTraP2 26.3.1"}, "notes": ["BoltzTraP2 interpolated the bands from 144 k-points that symmetry leaves distinct, and misses further points near the edges by about 1 meV.", "Each mass is that of one parabolic band with as many electrons and the same conductivity or Seebeck coefficient.", "The values without an axis are for grains of all orientations side by side.", "While one sign of carrier conducts, the coefficient depends on how the relaxation time changes with energy, and not on its length. The second set of values has scattering in proportion to the density of states, which in doped crystals missed measurements by more, nearly always falling short, and sometimes had the wrong sign.", "The highest power factor is sought among the dopings of 10¹⁷ to 10²¹ per cm³ that give the coefficient the carriers' own sign, and leave the Fermi level within 0.5 eV of the gap.", "Doping only moves the Fermi level in the static crystal's bands, which is crude at 10²¹ per cm³. Phonon drag and polarons are left out, and whether the crystal can be so doped or so heated isn't calculated.", "The remaining notes are on the crystal's structure and ground state.", "The gap in r²SCAN+rVV10 is typically 20 to 30% too narrow, by our tests."], "caution": "Some of these results are doubtful; see the notes after them.", "values": {"net_doping_per_cm3": [1e+18, 1e+19, 1e+20, 1e+21], "seebeck_coefficient_microvolt_per_K": {"300 K": [-223, -76, -21, null], "600 K": [-312, -138, -42, null], "900 K": [-368, -184, -63, null]}, "seebeck_coefficient_with_scattering_by_density_of_states_microvolt_per_K": {"300 K": [-174, -43, -5, null], "600 K": [-256, -89, -10, null], "900 K": [-307, -127, -18, null]}, "seebeck_coefficient_by_axis_microvolt_per_K": {"a": {"300 K": [-222, -76, -21, null], "600 K": [-312, -137, -42, null], "900 K": [-368, -184, -62, null]}, "b": {"300 K": [-223, -76, -21, null], "600 K": [-312, -138, -42, null], "900 K": [-369, -185, -63, null]}, "c": {"300 K": [-223, -76, -21, null], "600 K": [-312, -138, -42, null], "900 K": [-369, -185, -63, null]}}, "conductivity_over_relaxation_time_1e18_per_ohm_m_s": {"300 K": [0.23, 2.0, 14, null], "600 K": [0.21, 1.9, 14, null], "900 K": [0.19, 1.8, 13, null]}, "conductivity_over_relaxation_time_by_axis_1e18_per_ohm_m_s": {"a": {"300 K": [0.22, 2.0, 13, null], "600 K": [0.21, 1.9, 13, null], "900 K": [0.19, 1.8, 13, null]}, "b": {"300 K": [0.22, 2.0, 13, null], "600 K": [0.2, 1.9, 13, null], "900 K": [0.19, 1.8, 13, null]}, "c": {"300 K": [0.24, 2.2, 15, null], "600 K": [0.22, 2.1, 15, null], "900 K": [0.21, 1.9, 14, null]}}, "undoped_seebeck_coefficient_microvolt_per_K": {"900 K": -569}, "undoped_seebeck_coefficient_with_scattering_by_density_of_states_microvolt_per_K": {"900 K": -727}, "undoped_seebeck_coefficient_by_axis_microvolt_per_K": {"a": {"900 K": -455}, "b": {"900 K": -632}, "c": {"900 K": -631}}, "undoped_conductivity_over_relaxation_time_1e18_per_ohm_m_s": {"900 K": 0.0015}, "undoped_conductivity_over_relaxation_time_by_axis_1e18_per_ohm_m_s": {"a": {"900 K": 0.0016}, "b": {"900 K": 0.0014}, "c": {"900 K": 0.0015}}, "undoped_carriers_of_each_sign_per_cm3": {"900 K": 6600000000000000.0}, "fermi_level_above_the_conduction_band_bottom_eV": {"300 K": [0.01, 0.13, 0.5, null], "600 K": [-0.05, 0.11, 0.5, null], "900 K": [-0.14, 0.08, 0.48, null]}, "conductivity_mass_in_electron_masses": {"300 K": [0.12, 0.14, 0.2, null], "600 K": [0.13, 0.14, 0.21, null], "900 K": [0.15, 0.15, 0.21, null]}, "seebeck_mass_in_electron_masses": {"300 K": [0.12, 0.12, 0.15, null], "600 K": [0.12, 0.13, 0.15, null], "900 K": [0.13, 0.13, 0.15, null]}, "highest_power_factor_over_relaxation_time_1e10_W_per_m_K2_s": {"300 K": 1.3, "600 K": 3.7, "900 K": 6.6}, "doping_at_that_power_factor_per_cm3": {"300 K": 3e+18, "600 K": 1e+19, "900 K": 2e+19}, "seebeck_coefficient_at_that_power_factor_microvolt_per_K": {"300 K": -134, "600 K": -135, "900 K": -136}, "gap_of_these_bands_eV": 1.3}, "structure": {"cell": {"a": 4.119, "b": 7.26, "c": 6.751}, "sites": [["Cd", "2a", 0, 0.0935, 0], ["Zn", "2a", 0, 0.4228, 0.4973], ["Se", "2a", 0, 0.1042, 0.6106], ["Se", "2a", 0, 0.4351, 0.1325]], "relaxed_in": "r²SCAN+rVV10", "starting_structure": "a calculated one from the Alexandria database"}, "ground_state": {"method": "r²SCAN+rVV10", "program": "dft", "energy_above_hull_meV_per_atom": 17, "magnetic_order": "none"}, "notes_on_the_results": {"notes": ["The bands have a gap of 1.30 eV, against a gap of 1.37 eV without spin–orbit coupling.", "Within 0.3 eV of their bottom, the conduction bands have minima at Γ (one valley).", "The undoped values hang on the gap, and the coefficient above all on the assumption that electrons and holes have the same relaxation time. At 900 K they hold only for a perfect crystal, since a real one's defects can outnumber so few carriers. At 300 and 600 K the gap is too wide for the sums to give them.", "A null Seebeck coefficient at one doping is where the Fermi level would lie over 0.5 eV beyond the gap, which wasn't calculated.", "The remaining notes are on the crystal's structure and ground state.", "Another structure of this formula, one built by analogy in space group I-42d, lies 13 meV per atom below the crystal."], "on_the_method": {"known_error": "In our only tests with gaps over 1 eV in r²SCAN, on three oxides and TiCoSb, whose gaps reach 2.2 eV, it fell short of all 14 measured coefficients, typically by a third."}}, "run_times": {"this_property": ["r²SCAN single point, 2 runs (8 atoms): 6 s (54 k-points) and 13 s (180 k-points) on 4 vCPUs (AMD EPYC).", "r²SCAN single point with band energies, 2 runs (8 atoms, 54 k-points): 7 s (bands at 4 k-points) and 13 s (bands at 78 k-points) on 4 vCPUs (AMD EPYC).", "r²SCAN+SOC single point with band energies, 4 runs (8 atoms, 54 k-points): from 19 s (bands at 48 k-points) to 26 s (bands at 58 k-points) on 16 vCPUs (AMD EPYC), summing to 90 s.", "BoltzTraP2, band interpolation and Boltzmann transport (8 atoms, 16 bands, 144 irreducible k-points): 14 s on 4 vCPUs (AMD EPYC).", "BoltzTraP2, band interpolation and search for valleys (8 atoms, 16 bands, 144 irreducible k-points): 9 s on 4 vCPUs (AMD EPYC).", "Together these used 28 vCPU-minutes."]}}